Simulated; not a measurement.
{"formula": "ScAg", "space_group": "Pm-3m", "property": "relaxed structure and ground state", "method": {"name": "BLYP", "program": "dft", "in_general": "The crystal is relaxed with density functional theory in a plane-wave PAW code, using BLYP, a GGA functional, with spin. DFT starts from a learned potential's guess (PET-MAD or PET-OMat) where that lies near the starting structure, and from the starting structure too where the guess goes far. A few collinear magnetic orders are tried wherever a moment survives, and the relaxation keeps the starting symmetry unless such an order lowers it. All this is at 0 K, for perfectly ordered crystals, without zero-point energy, spin–orbit coupling, a Hubbard U or long-range dispersion forces."}, "structure": {"cell": {"a": 3.482}, "sites": [["Sc", "1a", 0, 0, 0], ["Ag", "1b", 0.5, 0.5, 0.5]], "relaxed_in": "BLYP", "starting_structure": "a measured one from the Crystallography Open Database", "before_relaxation": {"space_group": "Pm-3m", "cell": {"a": 3.412}, "sites": [["Sc", "1a", 0, 0, 0], ["Ag", "1b", 0.5, 0.5, 0.5]]}}, "values": {"volume_Å3_per_atom": 21.11, "density_g_per_cm3": 6.01, "formation_energy_eV_per_atom": -0.333, "band_gap_eV": 0.0, "magnetic_order": "none"}, "measured": ["Measured at an unlisted temperature: a = 3.412 Å (Transactions of the Metallurgical Society of AIME 224, 1082, 1962; COD 1509537). The relaxed volume is 6.3% larger."], "notes_on_the_results": {"notes": ["Relaxed ScAg: space group Pm-3m, 2 atoms in the primitive cell, 21.11 Å³ per atom, 6.01 g/cm³", "Neighbours: Sc has 8 Ag at 3.02 Å and 6 Sc at 3.48 Å. Ag has 8 Sc at 3.02 Å and 6 Ag at 3.48 Å.", "Formation energy: −0.333 eV per atom, from hcp Sc (space group P6_3/mmc) and fcc Ag (space group Fm-3m).", "Magnetism: no moments. No lower state came from starting with parallel or opposed spins.", "Band gap (BLYP): none, so it is a metal. The density of states at the Fermi level, averaged over about 0.1 eV, is 0.78 per eV per atom."]}, "run_times": {"this_calculation": ["BLYP single point, 13 runs: from 2 s (2 atoms, 1,372 k-points, light settings) to 9 s (4 atoms, 864 k-points, spin-polarised, light settings) on 4 vCPUs, summing to 57 s.", "BLYP relaxation, 2 runs (2 atoms): 5 s (5,324 k-points, 3 steps) and 6 s (2,916 k-points, 4 steps) on 4 vCPUs (Intel Xeon).", "BLYP single point with band energies (2 atoms, 11×11×11 k-mesh, bands at 176 k-points): 5 s on 4 vCPUs (Intel Xeon).", "Together these used 4.9 vCPU-minutes."]}}